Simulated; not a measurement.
{"formula": "UO3", "space_group": "Pm-3m", "property": "point defect", "of": {"defect": "Cr on U's site"}, "method": {"name": "r²SCAN supercell at one k-point, searched from several starting structures in PBEsol, corrected for its size, and set against HSE06's band edges", "program": "VASP 6.6.1, with our DFT code for the band edges and the permittivity, and pydefect 0.10.1 for the correction", "known_error": "Twenty-nine levels of Ti to Cu, nearly all in tetrahedral semiconductors, were 0.2 eV from measured ones on average, but both in gaps of over 3.5 eV were 0.8 too high; formation energies were 0.5 eV off for Schottky and Frenkel pairs, nearly all in halides, and a like calculation of neutral oxygen vacancies was 0.8 eV off."}, "notes": ["The band edges are HSE06's, by our DFT code, 3.2 eV apart. Aligned by the mean electrostatic potential, HSE06's valence-band top lies 0.70 eV below r²SCAN's, and its conduction-band bottom 0.68 eV above r²SCAN's, whose gap is 1.86 eV with the supercell's settings. These values leave out spin–orbit coupling, which narrows the ground state's gap by 0.84 eV. Unless it is said below, a deep level stays put while those edges move, so its depth changes by that edge's shift.", "An electron that might trap itself beside it wasn't sought. Only the nearest neighbours are listed, so longer bonds may be left out.", "The remaining notes are on the crystal's structure and ground state.", "A real form can lie above another if it is made at high pressure or temperature. DFT can also misrank two forms, as r²SCAN puts rutile above anatase, and hcp Co above bcc.", "Where empty 5f levels set the gap, that in r²SCAN can be far narrower than a hybrid functional's, and we haven't tested it against measurement.", "With spin–orbit coupling a gap in r²SCAN is usually too narrow, so it needn't be nearer the real one than the gap without."], "caution": "Some of these results are doubtful; see the notes after them.", "structure": {"cell": {"a": 4.14}, "sites": [["U", "1a", 0, 0, 0], ["O", "3d", 0.5, 0, 0]], "relaxed_in": "r²SCAN", "starting_structure": "a measured one from the Crystallography Open Database"}, "values": {"stable_charges": null, "transition_levels": null, "formation_energy_with_fermi_level_at_valence_band_top_eV": null, "formation_energy_with_fermi_level_in_mid_gap_eV": null}, "ground_state": {"method": "r²SCAN", "program": "our DFT code", "energy_above_hull_meV_per_atom": 19, "magnetic_order": "none"}, "notes_on_the_results": {"notes": ["The perfect crystal gains by a distortion that a defect or a carrier set off in another calculation, so it is probably unstable at 0 K, and these numbers are for the undistorted form.", "Charges from +4 to −4 were calculated, in a supercell of 48 atoms whose images lie 10.1 Å apart. There, at one mean-value k-point, away from Γ, VASP relaxed 47 defect structures with PBEsol, and then, with r²SCAN, the best at each charge that the defect held. A relaxation stops, often at its first step in the second functional, once it is predicted to gain under 4 meV more in the first or 8 meV in the second, and that gain is counted. One that runs out of steps may have up to 50 meV left. The size correction (after Kumagai and Oba) uses a static permittivity of 23.", "The defect's levels aren't settled, since at a charge of −4 a run didn't finish or didn't settle.", "The study goes on without counting those runs of the defect, so none of the numbers below is settled. That leaves no calculated state at a charge of −4, though one there may be stable. It may lie far lower, so any formation energy below may be far too high, and any charge beyond those that were calculated is a guess. As the Fermi level rises through the gap, the defect's charge goes from +4 to 0, then −1, then −3. (+4/0) lies 1.25 eV above the valence-band top and 2.00 eV below the conduction-band bottom. It takes more than one electron at once (negative U), and there the charge +3 lies 0.21 eV higher, +2 lies 0.46 eV higher and +1 lies 0.80 eV higher with its hole self-trapped (and its self-interaction taken out). (0/−1) lies 1.90 eV above the valence-band top and 1.34 eV below the conduction-band bottom. (−1/−3) lies 1.92 eV above the valence-band top and 1.32 eV below the conduction-band bottom. It takes more than one electron at once, but there the charge −2 lies 0.04 eV higher, so near that a negative U isn't shown.", "At a charge of 0, it has 4 O at 1.66 Å, where U had 6 O at 2.07 Å (of which 2 O are now 2.69 Å away), and lies 0.5 Å off the site. At a charge of −1, with one unpaired electron and 74% of the atoms' spin on one Cr, it has 4 O at 1.69 to 1.82 Å, where U had 6 O at 2.07 Å (of which 2 O are now 2.40 to 2.53 Å away), and lies 0.3 Å off the site. At a charge of −3, with three unpaired electrons and 88% of the atoms' spin on one Cr, it has 6 O at 2.02 to 2.08 Å, where U had 6 O at 2.07 Å. At a charge of +4, with two unpaired electrons and 96% of the atoms' spin on two O, it has 4 O at 1.63 to 1.67 Å, where U had 6 O at 2.07 Å (of which 2 O are now 3.18 to 4.01 Å away), and lies 0.7 Å off the site, and 2 O atoms have moved 2.4 to 2.9 Å off their sites, and two O have formed a bond of 1.22 Å.", "Formation energy, not settled: 2.13 eV with the Fermi level in mid-gap (−2.86 eV at the valence-band top and −1.86 eV at the conduction-band bottom), with chemical potentials, counted from the elements at 0 K, of −5.01 eV for Cr and −10.44 eV for U, in equilibrium with solid U₃O₈ and solid Cr₂UO₆ from the Materials Project. By these energies the crystal can't form from O₂ at 1000 K and 1 bar (−1.10 eV for O), so the growth that needs the least of that gas is taken, whether or not it is the best. Where the energy is below zero, the defect would form until it had moved the Fermi level.", "At a charge of +4 the defect can capture an electron from the conduction-band bottom, which frees 1.79 eV. Its luminescence isn't settled, since its levels aren't, so these numbers are only for information. The atoms then rearrange, by 9.2 amu^½ Å in mass-weighted distance, and give 0.89 eV to phonons, so the emission peaks at 0.90 eV. Of that relaxation, 0.13 eV is the correction for the cell's size, mostly for the ions' polarisation beyond it. The motion and its forces are only those within the cell. An atom moves by 1.5 Å or more, so that distance is too long if a like site lies nearer. By the forces that set off that motion, the phonons' mean energy is 37 meV, and so the Huang–Rhys factor is 24. That makes the band 0.43 eV wide at half its height in the cold, and 0.54 eV at 300 K. The two states' parabolas cross 0.23 eV up, which is the classical barrier to capture without light. Any error in HSE06's gap passes into these energies. This capture is at the level (+4/+3), 1.46 eV above the valence-band top and 1.79 eV below the conduction-band bottom. That isn't among the levels above, since the state at a charge of +3 misses being stable by 0.21 eV where it comes nearest. In that state, with one unpaired electron and 88% of the atoms' spin on two O, it has 4 O at 1.63 to 1.69 Å, where U had 6 O at 2.07 Å (of which 2 O are now 2.49 to 3.19 Å away), and lies 0.7 Å off the site, and 2 O atoms have moved 2.1 to 2.6 Å off their sites, and two O have formed a bond of 1.31 Å.", "Where Cr has a partly filled d or f shell, its levels are less sure, since r²SCAN misplaces such a shell. Much of the conduction-band bottom lies on U, whose 5f levels r²SCAN misplaces, so the defect's levels are less sure than usual.", "The remaining notes are on the crystal's structure and ground state.", "The crystal lies 19 meV per atom above another structure of this formula, one from our own calculations in space group I4/mmm."]}, "run_times": {"this_property": ["Our DFT code, r²SCAN single point (4 atoms, 128 k-points): 2 s on 4 vCPUs (AMD EPYC).", "Our DFT code, HSE06 single point (4 atoms, 128 k-points): 5 s on 16 vCPUs (Intel Xeon).", "Our DFT code, r²SCAN single point with band energies (4 atoms, 256 k-points, bands at 4 k-points): 6 s on 4 vCPUs (Intel Xeon).", "Our DFT code, r²SCAN DFPT Γ-point phonons, permittivity and Born charges with their ground state (4 atoms, 256 k-points, 256-point k-mesh for the field's response in a reduced basis, 800-point k-mesh for the sum of the electric susceptibility): 91 s on 4 vCPUs (Intel Xeon).", "pydefect, finite-size charge corrections, 59 runs: 1 to 5 s each on 4 vCPUs, summing to 2.2 min.", "Its runs, timed or not, include those on the perfect crystal, and any on an element, but not those behind its hull of competing phases."]}}